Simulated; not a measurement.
{"material": "amorphous Hf₆₄Al₃₆ oxynitride with 12% N", "family": "amorphous high-κ oxides", "design": {"base": "Al", "second": "Hf", "second_percent": 64, "third": null, "third_percent": 0, "fourth": null, "fourth_percent": 0, "nitrogen": 12}, "nominal_atomic_percent": {"Al": 13.25, "Hf": 23.56, "N": 7.58, "O": 55.61}, "method": "One cell of this glass, which learned potentials quenched from the melt and DFT then relaxed. One cell's values scatter about the glass's. Springs kept the hot anions from pairing. So fast a quench leaves more disorder than a real glass has, and the composition may really crystallise or unmix. VASP then calculated the cells in r²SCAN+rVV10 at one k-point, without spin. A cell counts as relaxed if no force is over 0.15 eV/Å. A learned potential proposes how the ions follow a strain or a field, and directions in which it slides are pinned. That can leave one cell's modulus a fifth too high. The moduli are Voigt's averages, an upper bound. Neighbours are counted within 1.32 times the cation's usual distance to its three nearest anions, and their means are over the cations. The mean bond length averages each kind of bond's median. The formation energy is from the elements' crystals and molecules, whose runs had their own cutoff and k-meshes, with no correction. The electrons' responses are plain r²SCAN's. The spectrum is of independent electrons on a finer mesh, with the empty bands raised by HSE06's shift. Tauc's line is fitted where α is 30,000 to 200,000 per cm, and no gap is given where it ends well below the cells' lowest transitions. The index is at 633 nm, from ε∞ in a finite field, with that spectrum's dispersion.", "check_against_measurements": {"summary": "Against measurements on dense films and bulk glasses of oxides and oxynitrides, this method's mean error, and its root-mean-square error in a change, were: density 1% low and 5% (45 cases); Young's modulus 18% low and 21% (29 cases); index 1% high and 3% (34 cases); dielectric constant κ 3% low and 37% (76 cases); Tauc gap 13% low and 23% (31 cases, and 1 with no value). Over amorphous materials of all sorts, they were 1% high and 2% for 50 bond lengths, and 1% high and 13% for 53 coordination numbers. No formation energy or thermal conductivity was compared.", "properties": {"density": {"bar": "met", "least_change_taken_as_resolved": "12%"}, "Young's modulus": {"bar": "missed, with an error in a change of 21% (23% among films), against a bar of 11% and 64% for predicting no change", "least_change_taken_as_resolved": "26%"}, "refractive index": {"bar": "missed, with an error in a change of 4.1% among films, against a bar of 3.5% and 19% for predicting no change", "least_change_taken_as_resolved": "7%"}, "dielectric constant κ": {"bar": "missed, with an error in a change of 37% (45% among films), against a bar of 15% and 90% for predicting no change", "least_change_taken_as_resolved": "57%"}, "Tauc gap": {"bar": "missed, with an error in a change of 23%, against a bar of 9% and 39% for predicting no change", "least_change_taken_as_resolved": "26%"}, "mean bond length": {"bar": "missed, with an error in a change of 2.7% among films, against a bar of 2% and 22% for predicting no change", "least_change_taken_as_resolved": "4%"}, "mean coordination number": {"bar": "missed, with an error in a change of 13% (15% among films), against a bar of 10% and 69% for predicting no change", "least_change_taken_as_resolved": "17%"}}}, "atoms_in_the_cell": {"Al": 14, "Hf": 24, "N": 8, "O": 57}, "density_g_per_cm3": 7.468, "youngs_modulus_gpa": 135.549, "mean_coordination": 5.579, "mean_bond_length_angstrom": 2.024, "formation_energy_ev_per_atom": -3.248, "static_dielectric_constant": 15.461, "refractive_index": 2.038, "tauc_gap_ev": 3.891, "bulk_modulus_gpa": 119.213, "shear_modulus_gpa": 51.717, "electronic_dielectric_constant": 4.009, "hse06_gap_between_levels_at_gamma_ev": 3.855, "failures": [], "structure_from_the_learned_potential": {"cubic_cell_side_angstrom": 10.852, "positions_angstrom": {"Al": [[6.967, 0.781, 6.717], [0.973, 10.758, 8.672], [2.042, 6.659, 7.271], [10.792, 5.821, 10.232], [2.46, 6.256, 4.351], [6.44, 4.776, 8.041], [3.063, 1.127, 10.168], [2.322, 3.994, 6.783], [5.123, 2.201, 8.745], [0.249, 1.5, 3.629], [8.417, 2.805, 4.764], [9.826, 7.337, 7.582], [0.013, 1.645, 6.466], [0.178, 3.053, 10.344]], "Hf": [[1.242, 9.345, 5.364], [10.164, 6.892, 4.673], [0.877, 0.091, 0.696], [8.716, 1.414, 1.815], [9.232, 0.95, 9.328], [4.56, 8.579, 5.199], [5.115, 2.817, 5.424], [5.893, 7.209, 10.443], [3.472, 9.737, 2.273], [7.176, 5.816, 5.454], [3.412, 9.129, 8.208], [2.548, 7.648, 0.001], [6.137, 0.585, 3.312], [6.24, 3.533, 0.541], [4.512, 5.903, 2.287], [8.934, 8.652, 10.496], [0.726, 4.658, 2.03], [3.117, 2.531, 2.281], [7.942, 5.684, 2.328], [7.011, 8.457, 7.603], [9.911, 4.221, 7.485], [2.822, 4.493, 10.039], [6.294, 10.623, 10.734], [8.023, 9.31, 4.403]], "N": [[4.593, 2.063, 3.537], [6.823, 8.913, 9.746], [6.964, 1.705, 5.06], [2.815, 0.803, 1.205], [2.906, 9.649, 4.198], [5.883, 9.684, 4.189], [6.122, 3.587, 9.372], [8.1, 10.76, 3.007]], "O": [[2.081, 7.571, 8.885], [9.916, 5.959, 8.647], [1.563, 5.918, 0.493], [9.619, 2.883, 9.097], [7.475, 0.81, 8.484], [8.203, 7.247, 3.846], [5.403, 1.629, 7.116], [8.514, 7.272, 6.373], [10.133, 1.702, 0.382], [2.09, 5.476, 5.834], [0.857, 4.428, 9.344], [7.953, 4.731, 7.151], [6.061, 7.421, 6.028], [8.982, 8.573, 8.479], [6.724, 1.577, 1.072], [6.196, 5.582, 0.961], [5.67, 4.606, 6.323], [4.056, 6.896, 4.12], [10.43, 0.53, 7.744], [2.874, 5.144, 8.075], [0.483, 7.613, 6.728], [1.194, 7.434, 4.162], [4.849, 0.755, 9.768], [6.363, 6.481, 8.648], [7.928, 3.731, 1.637], [8.106, 4.47, 4.281], [1.726, 3.349, 0.646], [7.868, 7.311, 0.81], [3.297, 2.859, 6.016], [9.378, 2.547, 6.209], [5.127, 9.438, 7.252], [6.157, 5.682, 3.429], [2.616, 5.167, 2.91], [1.825, 10.144, 7.221], [10.244, 4.504, 0.508], [1.808, 9.137, 1.201], [4.041, 7.772, 1.641], [9.537, 2.318, 3.468], [10.511, 7.492, 10.714], [1.205, 1.456, 9.766], [10.82, 0.308, 2.392], [5.325, 10.267, 1.561], [3.47, 2.688, 9.316], [8.386, 10.685, 0.153], [2.479, 10.333, 9.617], [10.264, 5.346, 5.888], [4.272, 8.488, 9.969], [0.597, 0.683, 5.128], [3.031, 7.95, 6.522], [7.645, 9.999, 6.344], [10.095, 9.029, 4.78], [10.127, 5.744, 2.908], [3.988, 6.059, 10.634], [10.633, 10.142, 9.953], [4.314, 3.832, 1.213], [0.834, 3.091, 7.026], [1.266, 2.872, 3.158]]}}, "structure_relaxed_by_dft": {"cubic_cell_side_angstrom": 10.813, "positions_angstrom": {"Al": [[6.935, 0.785, 6.692], [0.964, 10.705, 8.642], [2.061, 6.63, 7.249], [10.756, 5.811, 10.195], [2.463, 6.218, 4.339], [6.375, 4.768, 7.99], [3.036, 1.115, 10.127], [2.327, 3.962, 6.778], [5.073, 2.19, 8.695], [0.224, 1.479, 3.617], [8.378, 2.798, 4.756], [9.809, 7.317, 7.566], [0.011, 1.639, 6.452], [0.173, 3.047, 10.297]], "Hf": [[1.237, 9.328, 5.351], [10.14, 6.875, 4.659], [0.877, 0.092, 0.694], [8.676, 1.421, 1.796], [9.196, 0.929, 9.297], [4.555, 8.56, 5.19], [5.093, 2.823, 5.38], [5.867, 7.16, 10.4], [3.467, 9.702, 2.269], [7.16, 5.805, 5.423], [3.414, 9.102, 8.202], [2.485, 7.644, 0.017], [6.105, 0.59, 3.25], [6.192, 3.51, 0.541], [4.491, 5.879, 2.277], [8.935, 8.619, 10.47], [0.711, 4.626, 2.023], [3.082, 2.553, 2.272], [7.943, 5.637, 2.313], [7.013, 8.437, 7.581], [9.864, 4.208, 7.48], [2.836, 4.484, 10.024], [6.262, 10.576, 10.643], [7.974, 9.257, 4.388]], "N": [[4.619, 2.131, 3.464], [6.84, 8.842, 9.729], [6.92, 1.709, 5.032], [2.816, 0.808, 1.21], [2.907, 9.65, 4.201], [5.866, 9.644, 4.134], [6.06, 3.59, 9.34], [8.055, 10.728, 3.0]], "O": [[2.108, 7.531, 8.847], [9.825, 5.949, 8.65], [1.579, 5.878, 0.517], [9.573, 2.866, 9.07], [7.411, 0.768, 8.485], [8.172, 7.198, 3.84], [5.388, 1.632, 7.081], [8.503, 7.26, 6.358], [10.103, 1.694, 0.374], [2.099, 5.443, 5.825], [0.855, 4.435, 9.304], [7.904, 4.712, 7.127], [6.079, 7.43, 5.976], [8.984, 8.571, 8.448], [6.669, 1.556, 1.05], [6.182, 5.549, 0.956], [5.621, 4.617, 6.279], [4.053, 6.862, 4.11], [10.385, 0.514, 7.714], [2.9, 5.119, 8.056], [0.498, 7.596, 6.71], [1.213, 7.409, 4.155], [4.788, 0.718, 9.68], [6.307, 6.47, 8.587], [7.9, 3.673, 1.637], [8.107, 4.463, 4.266], [1.693, 3.317, 0.636], [7.923, 7.235, 0.814], [3.287, 2.795, 6.032], [9.324, 2.529, 6.21], [5.129, 9.415, 7.225], [6.141, 5.636, 3.408], [2.608, 5.109, 2.911], [1.844, 10.126, 7.208], [10.191, 4.503, 0.501], [1.784, 9.12, 1.246], [3.983, 7.74, 1.649], [9.487, 2.306, 3.463], [10.599, 7.513, 10.638], [1.201, 1.45, 9.705], [10.76, 0.298, 2.38], [5.307, 10.217, 1.515], [3.432, 2.674, 9.277], [8.355, 10.635, 0.157], [2.43, 10.254, 9.633], [10.238, 5.344, 5.899], [4.271, 8.481, 9.959], [0.589, 0.67, 5.116], [3.034, 7.934, 6.505], [7.629, 9.98, 6.319], [10.055, 8.992, 4.749], [10.095, 5.728, 2.894], [3.976, 6.069, 10.601], [10.583, 10.112, 9.924], [4.246, 3.828, 1.131], [0.822, 3.086, 7.01], [1.238, 2.854, 3.16]]}}, "run_times": ["melt and quench on the learned potential PET-MAD-S 1.6 (with VASP's single points, to correct its pressure), 6 runs (98 to 103 atoms): 4,922 to 8,462 s each on 4 vCPUs (AMD EPYC).", "r²SCAN+rVV10 relaxation in VASP, 6 runs (98 to 103 atoms): 516 to 900 s each on 16 vCPUs (AMD EPYC, Intel Xeon).", "r²SCAN response to a field in VASP, 4 runs (98 to 103 atoms): 1,099 to 1,693 s each on 16 vCPUs (AMD EPYC).", "r²SCAN+rVV10 force constants in VASP, 4 runs (98 to 103 atoms): 774 to 934 s each on 16 vCPUs (AMD EPYC).", "r²SCAN+rVV10 elastic constants in VASP, 6 runs (98 to 103 atoms): 1,136 to 2,426 s each on 16 vCPUs (AMD EPYC, Intel Xeon).", "HSE06 levels in VASP, 4 runs (98 to 103 atoms): 194 to 375 s each on 16 vCPUs (AMD EPYC).", "r²SCAN optical spectrum in VASP, 4 runs (98 to 103 atoms): 675 to 806 s each on 16 vCPUs (AMD EPYC)."]}